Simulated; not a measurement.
{"formula": "YMnInSe3", "space_group": "Cmcm", "property": "band gap", "method": {"name": "HSE06, without phonons or spin–orbit coupling", "program": "dft", "known_error": "In our tests on eight chalcogenides of divalent manganese, HSE06 missed the measured gap by 0.3 eV on average, and was about 1 eV too narrow in the one oxide."}, "notes": ["Whether the gap is direct is judged in the zone of the magnetic cell, which is twice as large as the crystal's primitive cell and folds its bands.", "HSE06 with spin–orbit coupling isn't set up here for magnets.", "Spin–orbit coupling, which is left out, may change this gap.", "The remaining notes are on the crystal's structure and ground state.", "r²SCAN+rVV10 can choose the wrong magnetic order, or give one to a crystal that really has none."], "structure": {"cell": {"a": 4.108, "b": 14.077, "c": 10.986}, "sites": [["Y", "4a", 0, 0, 0], ["Mn", "4c", 0, 0.4548, 0.25], ["In", "4c", 0, 0.7464, 0.25], ["Se", "4c", 0, 0.063, 0.25], ["Se", "8f", 0, 0.3651, 0.0561]], "relaxed_in": "r²SCAN+rVV10", "starting_structure": "a calculated one from the Alexandria database"}, "values": {"band_gap_eV": 1.99, "gap_type": "indirect", "least_direct_gap_eV": 2.06, "band_gap_with_spin_orbit_eV": null}, "ground_state": {"method": "r²SCAN+rVV10", "program": "dft", "energy_above_hull_meV_per_atom": 64, "band_gap_eV": 1.48, "magnetic_order": "antiferromagnetic"}, "run_times": {"this_property": ["HSE06 single point with band energies (24 atoms, 12 k-points, bands at 10 k-points, spin-polarised): 2.1 min on 32 vCPUs (AMD EPYC)."]}}